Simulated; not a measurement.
{"formula": "CuGaTe2", "space_group": "I-42d", "property": "Pockels effect", "method": {"name": "r²SCAN perturbation theory for χ⁽²⁾, the Raman tensors and the Born charges, and r²SCAN+rVV10 finite displacements for the vibrations at Γ, in a clamped cell at 0 K and at low optical frequency", "program": "The DFT code, with our own scripts for combining those by Veithen, Gonze and Ghosez's formula", "known_error": "The error of these figures isn't known, since our tests against measurement counted no such run."}, "notes": ["The values leave out spin–orbit coupling.", "The remaining notes are on the crystal's structure and ground state.", "r²SCAN+rVV10 puts Cu's and Ag's filled d levels too high, so such a compound's gap is typically 0.6 to 1.1 eV too narrow, and can close.", "With spin–orbit coupling a gap in r²SCAN+rVV10 is usually too narrow, so it needn't be nearer the real one than the gap without."], "caution": "Some of these results are doubtful; see the notes after them.", "structure": {"cell": {"a": 6.002, "c": 11.954}, "sites": [["Cu", "4a", 0, 0, 0], ["Ga", "4b", 0, 0, 0.5], ["Te", "8d", 0.2382, 0.25, 0.125]], "relaxed_in": "r²SCAN+rVV10", "starting_structure": "a calculated one from the Materials Project"}, "values": {"largest_r_pm_per_V": null, "largest_n3r_pm_per_V": null, "largest_n3r_over_the_permittivity_along_the_field_pm_per_V": null}, "ground_state": {"method": "r²SCAN+rVV10", "program": "dft", "energy_above_hull_meV_per_atom": 0, "magnetic_order": "none"}, "notes_on_the_results": {"notes": ["This run failed a check, so its figures are only in these notes, as calculated, and aren't given as values. The program's own bound on the numerical error of its third-order response, in r²SCAN, stayed over a quarter of the largest entry on the meshes that were tried. The response to a field didn't converge with the k-points. The DFT code puts the error of ε∞ at 0.89.", "The electrons' response keeps r²SCAN's own gap, which is about 0.8 eV on its k-mesh, though a mesh can miss the band edges. The cell is clamped, as above its acoustic resonances, so the part that a piezoelectric strain adds is left out.", "r in pm/V, with its electrons' and its ions' parts in brackets, and x, y and z along a, b and c: r₄₁ = −6.31 (−6.12, −0.20), r₆₃ = −6.07 (−6.09, +0.02), and symmetry gives the rest.", "The largest coefficient for any polarisation of the light and direction of the field is 7.20 pm/V, for light polarised at θ = 54° from z and φ = 45° from x, and a field at θ = 57° from z and φ = 45° from x. The clamped permittivity along that field is 13.3.", "Of that coefficient, taken as positive, the electrons give +7.05 pm/V and the ions +0.15. The ions' largest parts come from the vibrations at 200 cm⁻¹ (−0.28 pm/V, with its kinetic energy 56% on Ga and 44% on Te), 179 cm⁻¹ (+0.19 pm/V, with 56% on Cu and 42% on Te) and 175 cm⁻¹ (+0.16 pm/V, with 56% on Cu and 44% on Te).", "The electrons' refractive index n at low frequency is 3.397 for light polarised across c and 3.390 along it. A field E changes the refractive index n by −n³rE/2.", "The product n³r reaches 282 pm/V, for about the same light and field as r.", "The ratio of n³r to the clamped permittivity along the field reaches 21.2 pm/V, for about the same light and field as r.", "The k-points, the basis and the real-space grids leave an error of up to about 75% of the largest entry of χ⁽²⁾ or of the Raman tensors. That is the program's own bound, whose part from the k-points was 2 to 25 times the true error in our tests. Where copper's 3d shell is filled, it lies too high in r²SCAN, which tends to make the gap far too narrow, so the electrons' response may be several times too large.", "The remaining notes are on the crystal's structure and ground state.", "Learned potentials relaxed some other structures of this formula and put them higher, and DFT didn't calculate them, so one may still be lower."]}, "run_times": {"this_property": ["r²SCAN DFPT Raman tensors and χ⁽²⁾ with their ground state, 3 runs (8 atoms): from 20 min (4×4×4 k-mesh, 6×6×6 k-mesh for the field's response in a reduced basis) to 71 min (5×5×5 k-mesh, 640-point k-mesh for the field's response in a reduced basis) on 16 vCPUs (AMD EPYC), summing to 2.6 h.", "r²SCAN+rVV10 finite-difference Γ-point phonons with their ground state (8 atoms, 200 k-points): 4.6 min on 16 vCPUs (Intel Xeon).", "r²SCAN DFPT permittivity and Born charges with their ground state (8 atoms, 200 k-points, 800-point k-mesh for the field's response in a reduced basis): 7.7 min on 16 vCPUs (Intel Xeon).", "r²SCAN DFPT permittivity and Born charges with their ground state (8 atoms, 800 k-points, 1,920-point k-mesh for the field's response in a reduced basis): 20 min on 32 vCPUs (AMD EPYC).", "Together these used 55 vCPU-hours."]}}